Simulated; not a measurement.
{"formula": "CrTa2Te6", "space_group": "P-1", "property": "relaxed structure and formation energy", "method": {"name": "r²SCAN+rVV10", "program": "dft", "known_error": "On layered crystals in our tests, it missed measured formation enthalpies by 0.08 eV per atom and volumes by 1.9% on average. Its competing phases and elements may have used any of our builds. Put on one zero, their energies agreed within 0.13 meV per atom in nine of ten, but about one magnetic run in fifty ended in another state."}, "notes": ["The values with spin–orbit coupling rest on a further run, with no atom moved and the spins started along c. All the others leave it out.", "The hull is built from a list of measured and predicted phases of these elements, in the same method. Most of those were relaxed by a learned potential and then loosely by DFT, which in a few left the potential's cell as it was.", "In our tests the cohesive energies of 22 transition metals missed by 0.4 eV per atom on average, and a compound carries its elements' errors in proportion.", "The states at the Fermi level are averaged over about 0.1 eV.", "A label such as Cr1 counts that element's sites, in the structure's order.", "The formation energy is relative to antiferromagnetic bcc Cr, bcc Ta and trigonal Te.", "r²SCAN+rVV10 can give a metal moments that are too large, or that the real one lacks, and can choose the wrong order."], "caution": "Some of these results are doubtful; see the notes after them.", "structure": {"cell": {"a": 8.954, "b": 11.057, "c": 11.108, "alpha": 84.6, "beta": 83.78, "gamma": 67.06}, "sites": [["Cr", "2i", 0.0019, 0.3677, 0.1284], ["Cr", "2i", 0.0084, 0.8667, 0.6272], ["Ta", "2i", 0.3159, 0.0503, 0.1317], ["Ta", "2i", 0.3254, 0.5485, 0.6224], ["Ta", "2i", 0.3507, 0.7726, 0.3739], ["Ta", "2i", 0.3551, 0.2843, 0.8548], ["Te", "2i", 0.0013, 0.3776, 0.3744], ["Te", "2i", 0.0036, 0.8838, 0.3832], ["Te", "2i", 0.0073, 0.3842, 0.8828], ["Te", "2i", 0.0076, 0.8768, 0.8746], ["Te", "2i", 0.3208, 0.0416, 0.3787], ["Te", "2i", 0.3212, 0.7893, 0.1237], ["Te", "2i", 0.3228, 0.2894, 0.6134], ["Te", "2i", 0.3269, 0.5444, 0.8737], ["Te", "2i", 0.3279, 0.537, 0.3703], ["Te", "2i", 0.333, 0.292, 0.1161], ["Te", "2i", 0.3372, 0.0409, 0.8741], ["Te", "2i", 0.3389, 0.7912, 0.6258]], "relaxed_in": "r²SCAN+rVV10", "before_relaxation": {"source": "a guess, made by putting other elements into another crystal's structure, and relaxing or resizing it with learned potentials", "space_group": "C2/m", "cell": {"a": 18.425, "b": 3.764, "c": 8.644, "beta": 112.88}, "sites": [["Cr", "2a", 0, 0, 0], ["Ta", "4i", 0.3432, 0, 0.6821], ["Te", "4i", 0.1621, 0, 0.0845], ["Te", "4i", 0.1727, 0, 0.5712], ["Te", "4i", 0.4996, 0, 0.2318]]}}, "values": {"formation_energy_eV_per_atom": -0.386, "energy_above_hull_meV_per_atom": 32, "cohesive_energy_eV_per_atom": 4.32, "band_gap_eV": 0.0, "states_at_fermi_level_per_eV_per_atom": 0.24, "unenhanced_sommerfeld_coefficient_mJ_per_K2_per_mol_of_atoms": 0.58, "density_g_per_cm3": 7.79, "volume_Å3_per_atom": 27.92, "magnetic_order": "ferrimagnetic", "kind_of_order_is_decided_in_this_method": false, "net_moment_μB_per_formula_unit": 0.51, "formation_energy_with_spin_orbit_eV_per_atom": -0.383, "band_gap_with_spin_orbit_eV": 0.0, "states_at_fermi_level_with_spin_orbit_per_eV_per_atom": 0.27, "dimensions_of_bonding": 2, "is_polar": false, "nearest_neighbours_Å": {"Ta–Te": 2.69, "Cr–Te": 2.7}, "neighbours": {"Cr1 and Cr2": "6 Te at 2.70 to 2.76 Å [CrTe₆ octahedron, angles 83 to 98°]", "Ta1": "6 Te at 2.69 to 2.88 Å [TaTe₆ octahedron, angles 82 to 100°]", "Ta2": "6 Te at 2.71 to 2.88 Å, 1 Cr at 3.56 Å and 3 Ta (1 at 3.58, 1 at 3.60 and 1 at 3.66 Å) [TaTe₆ octahedron, angles 80 to 99°]", "Ta3 and Ta4": "6 Te at 2.70 to 2.90 Å and 3 Ta at 3.37 to 3.73 Å [TaTe₆ octahedron, angles 80 to 106°]", "Te1, Te2, Te3 and Te4": "1 Ta at 2.69 to 2.86 Å and 2 Cr at 2.70 to 2.76 Å", "Te5, Te8, Te10 and Te12": "1 Cr at 2.72 to 2.74 Å and 2 Ta at 2.72 to 2.90 Å", "Te6, Te7 and Te9": "3 Ta at 2.70 to 2.88 Å", "Te11": "3 Ta (1 at 2.75 and 2 at 2.86 Å)"}, "shortest_distances_of_other_pairs_Å": {"Cr–Ta": 3.54, "Cr–Cr": 3.59}, "lowest_mixture_of_other_formulas": [{"formula": "TaTe2", "space_group": "C2/m", "share_of_atoms": 0.6, "formation_energy_eV_per_atom": -0.428, "structure_is_from": "the Materials Project"}, {"formula": "Cr5Te8", "space_group": "C2/m", "share_of_atoms": 0.289, "formation_energy_eV_per_atom": -0.442, "structure_is_from": "the Materials Project"}, {"formula": "TaTe4", "space_group": "P4/ncc", "share_of_atoms": 0.111, "formation_energy_eV_per_atom": -0.297, "structure_is_from": "the Materials Project"}], "energy_above_that_mixture_meV_per_atom": 32}, "notes_on_the_results": {"notes": ["DFT reaches this structure both by itself and after a learned potential has taken the relaxation's first steps. No distortion of lower symmetry was looked for, except any that an order of spins or orbitals brings, so the crystal may be unstable against one.", "The crystal's relaxation began in space group C2/m with 9 atoms in the primitive cell, and didn't keep that symmetry.", "Through its 6 Te, each Cr shares edges with 2 Cr and 4 Ta. Through its 6 Te, each Ta shares edges with 2 Cr and 4 Ta.", "The strongest bonds, judged by their lengths, form layers, and the shortest contact between those is Te–Te at 3.91 Å.", "Another structure of this formula, one built by analogy with a form of CrTa₂Se₆, in space group C2/m, lies 5 meV per atom above the crystal, which counts as a tie, and has nearly the same volume.", "The magnetic order is undecided, since the order that was lowest in rougher runs has no final run on this structure.", "The pattern of the opposed spins is in doubt, since the order that was lowest in rougher runs seems to lack a change of structure by which the ground state gained.", "Against the structure on which the magnetic orders were first compared, the lowest one's relaxation shifts atoms by up to 0.27 Å."]}, "run_times": {"relaxation_and_ground_state": ["The learned potential PET-OMat, first guess at the structure, which DFT may not use (9 atoms): 17 s on 4 vCPUs (AMD EPYC).", "r²SCAN+rVV10 single point, 3 runs (9 atoms): from 15 s (160 k-points, light settings) to 17 s (36 k-points, spin-polarised) on 4 vCPUs (AMD EPYC), summing to 48 s.", "r²SCAN+rVV10 single point, 14 runs (spin-polarised, light settings): from 11 s (9 atoms, 160 k-points) to 1.9 min (36 atoms, 60 k-points) on 16 vCPUs (AMD EPYC), summing to 8.2 min.", "r²SCAN+rVV10 relaxation, 13 runs (spin-polarised): from 10 s (9 atoms, 64 k-points, 2 steps) to 13 min (36 atoms, 120 k-points, 12 steps) on 16 vCPUs (AMD EPYC), summing to 37 min.", "r²SCAN+rVV10 single point with band energies (36 atoms, 120 k-points, bands at 154 k-points, spin-polarised): 6.4 min on 16 vCPUs (AMD EPYC).", "r²SCAN+rVV10 single point with density of states (36 atoms, 24 k-points, 192-point k-mesh for the density of states, spin-polarised): 2.1 min on 16 vCPUs (AMD EPYC).", "r²SCAN+rVV10+SOC single point with density of states (36 atoms, 24 k-points, 192-point k-mesh for the density of states): 8.7 min on 16 vCPUs (AMD EPYC).", "Together these used 17 vCPU-hours."]}}